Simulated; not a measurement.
{"formula": "SmRh2Ge2", "space_group": "I4/mmm", "property": "Bader charges", "method": {"name": "r²SCAN, with Bader's analysis of the density", "program": "our DFT code", "known_error": "In our tests on ten compounds of lanthanides with 4f in the core, our DFT code's charge on the lanthanide was 0.03 to 0.08 e higher than VASP's, and no other element's differed by more."}, "notes": ["A Bader charge is not an oxidation state: in a salt it's usually smaller, and in an alloy it also counts how the atoms share the space.", "Our own script averages the atoms' charges, and gives any maximum of the density on a bond between two like atoms of a non-metal or metalloid to those atoms.", "Electrons between the atoms, as in an electride, count as an atom's unless the density has a maximum there.", "The remaining notes are on the crystal's structure and ground state.", "Sm is calculated as trivalent, with its 4f electrons held in the core, so their moment and levels are left out. Its PAW file is pslibrary's, regenerated with an added f projector that was set by agreement with VASP."], "caution": "The crystal's structure or ground state is in some doubt; see the notes after the results.", "values": {"mean_charges_e": {"Sm": 1.62, "Rh": -0.66, "Ge": -0.15}, "mean_basin_volumes_Å3": {"Sm": 18.3, "Rh": 18.5, "Ge": 16.7}}, "structure": {"cell": {"a": 4.133, "c": 10.391}, "sites": [["Sm", "2a", 0, 0, 0], ["Rh", "4d", 0, 0.5, 0.25], ["Ge", "4e", 0, 0, 0.3764]], "relaxed_in": "r²SCAN", "starting_structure": "a calculated one from the Materials Project"}, "ground_state": {"method": "r²SCAN", "program": "our DFT code", "energy_above_hull_meV_per_atom": 0, "magnetic_order_without_4f_moments": "none"}, "notes_on_the_results": {"notes": ["The remaining notes are on the crystal's structure and ground state.", "Learned potentials relaxed some other structures of this formula and put them higher, and DFT didn't calculate them, so one may still be lower."]}, "run_times": {"this_property": ["Our DFT code, r²SCAN single point with Bader charges (5 atoms, 972 k-points): 33 s on 4 vCPUs (Intel Xeon)."]}}